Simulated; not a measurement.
{"formula": "CaIr2Si2", "space_group": "I4/mmm", "property": "Bader charges", "method": {"name": "r²SCAN, with Bader's analysis of the density", "program": "our DFT code", "known_error": "In our tests on over 100 crystals, our DFT code's and VASP's mean charges of an element differed by 0.01 e in the median, and by about 0.3 e at most, in perchlorates, where our DFT code's match a calculation with all the electrons."}, "notes": ["A Bader charge is not an oxidation state: in a salt it's usually smaller, and in an alloy it also counts how the atoms share the space.", "Our own script averages the atoms' charges, and gives any maximum of the density on a bond between two like atoms of a non-metal or metalloid to those atoms.", "Electrons between the atoms, as in an electride, count as an atom's unless the density has a maximum there.", "The values leave out spin–orbit coupling."], "values": {"mean_charges_e": {"Ca": 1.42, "Ir": -1.57, "Si": 0.86}, "mean_basin_volumes_Å3": {"Ca": 12.5, "Ir": 22.7, "Si": 12.7}}, "structure": {"cell": {"a": 4.087, "c": 9.98}, "sites": [["Ca", "2a", 0, 0, 0], ["Ir", "4d", 0, 0.5, 0.25], ["Si", "4e", 0, 0, 0.3738]], "relaxed_in": "r²SCAN", "starting_structure": "a calculated one from the Open Quantum Materials Database"}, "ground_state": {"method": "r²SCAN", "program": "our DFT code", "energy_above_hull_meV_per_atom": 0, "magnetic_order": "none"}, "run_times": {"this_property": ["Our DFT code, r²SCAN single point with Bader charges (5 atoms, 1,125 k-points): 20 s on 4 vCPUs (AMD EPYC)."]}}